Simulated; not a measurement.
{"material": "amorphous SiO₂/largely crystalline HfO₂ with an oxide layer of P, at 10.9×10¹⁴ cations/cm²", "family": "thinner and thicker dipole layers between amorphous silica and largely crystalline hafnia", "design": {"dopant": "P", "codopant": null, "share": 50, "cations": 12}, "added_cations_1e14_per_cm2": {"P": 10.88}, "method": "Learned potentials made this structure. NEP89 quenched the two films, and PET-MAD relaxed them, and then, with every mass set to 25 u, melted the middle of the stack at 5000 K, held it at 3200 K for 4.5 ps, cooled it to 1400 K in 9 ps and then to 100 K, and relaxed it. r²SCAN at 500 eV (PAW, Γ point, dipole correction) then relaxed it for up to 12 steps, towards 0.12 eV/Å. Atoms tagged 0 stayed where the potentials put them, and those tagged 2 moved as one body. The undoped stacks' and crystalline oxides' values were calculated beforehand in the DFT code, with the same PAW files. A threshold shift is the vacuum step of a blank, which is the same stack with a layer of HfO₂, less this stack's. In trials with P alone, at eight cations a cell, no chain of bonds joined the silica to the hafnia in 3 of 16 cells. The shift of such a cell is that of two separate faces with the oxide between them, and not of a bonded gate stack. The blank's layer has as many cations as this one. What HSE06 adds to the blank is taken from a blank with eight. No cell was tested for whether bonds still join the silica to the hafnia.", "check_against_measurements": "At this dose the method failed its check. With La, Al and Y, mean shifts from the blank were 0.37 V off, where predicting no shift gives 0.29, though the three came out in the measured order. From the stack with no layer, which wasn't the check's zero, they were 0.20 V off. The measured values were interpolated or scaled from other doses, and the other elements and quantities are unchecked at this one. No measured shift was compared for P.", "limits": "There is no silicon channel, gate metal or fixed charge, and the layer was put at the interface by hand. The potentials have no explicit long-range electrostatics. PET-MAD's energies favour large dipoles more than r²SCAN's do, so it probably exaggerates differences between layers. The slab's free faces can set its gap. The melt's height is fixed by an assumed volume for each oxide, which the added thickness mostly repeats.", "note": "This is one small glass. Its step scatters from glass to glass by 0.6 to 1.2 V, depending on the layer, so only the mean of many is a prediction. A state's shares are as the DFT code divides it among the atoms, and another division would give other shares.", "zero_of_the_shifts": "The blank only adds HfO₂ to HfO₂, which should shift nothing, yet its vacuum step lies 0.41 ± 0.05 V from that of the stack with no layer, for an unknown cause. So the zero of these shifts is unsure by about that much, and those from the blank were mostly more negative than the measured ones.", "threshold_shift_of_all_cells_V": {"mean": -1.039, "standard_error": 0.156, "cells": 119, "mean_from_the_stack_with_no_layer": -0.634}, "r2SCAN": {"vacuum_step_hafnia_less_silica_eV": 1.972, "slab_gap_eV": 2.249, "highest_filled_state_shares": {"Si": 0.0, "O": 0.96, "Hf": 0.04, "P": 0.0}, "lowest_empty_state_shares": {"Si": 0.29, "O": 0.7, "Hf": 0.0, "P": 0.01}, "threshold_shift_V": -3.495, "largest_force_left_eV_per_angstrom": 1.596, "dopants": {"P": {"effective_coordination_number": 3.81, "oxygen_bond_angstrom": 1.537, "share_of_its_oxygens_on_Si": 0.15, "share_of_its_oxygens_on_Hf": 0.5}}, "Si_O_Si_bridges": 45, "oxygens_on_one_Si": 6, "O_O_bonds": 0}, "structure_from_the_learned_potentials": {"cell_angstrom": [10.5, 10.5, 32.0], "elements": "Si O O O O O O O O O Si Si O Si O O O O O Si O O Si Si Si O O Si O O O O O Si Si Si Si O O O Si O Si O O Si O Si O O O O O O O Si Si O O Si O Si Si O O Si O O O O O Si Hf Hf O Hf Hf O O O Hf O Hf O O O O O O O O O O O Hf Hf O O O O O O O O O O O Hf O O O Hf O Hf Hf O Hf O O Hf O Hf Hf O O Hf O O Hf O O Hf Hf O Hf O O O Hf O Hf O O Hf O O O O P O O O O O P O O P P O O O P O P O O O O P O O O P P O P O O O O O O P P O", "tags": "010010000000111110100001100110100011110101010110101010110010011000011110111212122212222222211122112221121221121212111212122211122111212111121221111111111111111111111111111111111111111111", "positions_angstrom": [[1.001, 0.464, 6.123], [1.031, 9.055, 9.624], [0.733, 9.462, 5.497], [10.414, 1.648, 5.782], [3.303, 8.076, 10.945], [9.079, 9.995, 8.461], [3.467, 5.588, 7.336], [7.79, 6.24, 5.135], [2.524, 7.428, 5.51], [0.857, 7.606, 7.448], [3.625, 1.691, 6.587], [9.263, 5.832, 5.718], [7.901, 3.417, 12.112], [4.82, 8.523, 10.642], [7.729, 0.441, 12.071], [5.755, 4.209, 10.738], [7.15, 6.053, 11.917], [1.061, 4.887, 7.685], [0.978, 7.728, 11.815], [0.24, 6.236, 8.078], [2.949, 3.075, 7.074], [9.174, 3.035, 7.815], [0.988, 7.881, 5.846], [7.316, 4.653, 11.184], [2.242, 3.808, 11.032], [4.939, 6.402, 5.187], [7.831, 2.153, 5.757], [0.849, 0.996, 11.53], [0.156, 6.302, 9.699], [4.55, 7.909, 7.268], [4.717, 2.129, 9.744], [6.599, 3.22, 7.815], [0.977, 0.293, 7.729], [2.572, 4.368, 7.948], [7.45, 1.936, 11.552], [0.11, 10.235, 8.976], [0.454, 6.3, 11.3], [7.654, 9.071, 10.291], [10.41, 6.859, 5.126], [5.764, 8.856, 11.938], [3.802, 6.824, 6.302], [7.712, 2.176, 9.956], [9.294, 2.764, 6.191], [8.038, 4.712, 9.719], [5.089, 1.95, 5.919], [8.325, 6.777, 12.809], [2.728, 4.084, 9.523], [7.906, 3.385, 8.792], [10.412, 0.762, 10.236], [3.947, 0.714, 7.821], [4.497, 0.048, 19.044], [9.305, 6.053, 7.342], [1.544, 1.393, 14.766], [6.349, 5.993, 7.297], [1.407, 2.486, 11.301], [7.317, 9.361, 11.834], [7.565, 9.588, 8.791], [6.233, 4.165, 5.361], [1.52, 5.1, 11.625], [6.339, 5.727, 5.691], [6.504, 0.295, 8.565], [4.989, 0.636, 9.007], [1.856, 8.818, 11.016], [2.498, 0.951, 5.676], [7.126, 8.416, 7.772], [6.422, 2.822, 6.228], [9.533, 4.225, 5.466], [9.631, 6.043, 12.183], [5.507, 7.446, 9.607], [1.946, 10.311, 11.671], [4.558, 10.0, 10.014], [5.906, 7.376, 8.003], [1.853, 0.869, 22.846], [0.178, 9.333, 21.064], [9.225, 1.598, 19.19], [8.813, 7.053, 26.446], [5.396, 5.751, 22.77], [1.809, 8.307, 24.861], [5.788, 6.05, 18.964], [1.812, 0.333, 25.056], [3.562, 9.719, 25.345], [5.312, 8.307, 24.863], [3.19, 3.937, 21.469], [0.065, 5.903, 26.869], [3.562, 3.096, 26.816], [8.812, 5.581, 25.06], [0.062, 8.343, 26.818], [5.31, 3.057, 24.86], [7.058, 3.095, 26.815], [7.061, 8.346, 26.821], [3.563, 0.656, 26.87], [2.846, 6.246, 17.631], [6.866, 1.903, 22.731], [8.778, 10.394, 21.268], [3.562, 4.468, 25.345], [0.062, 9.718, 25.348], [3.481, 10.253, 23.319], [5.226, 4.488, 21.209], [0.063, 3.095, 26.814], [7.061, 0.656, 26.874], [1.812, 3.058, 24.86], [1.286, 3.203, 21.737], [0.054, 2.009, 23.393], [3.563, 5.906, 26.872], [4.54, 4.441, 17.367], [8.811, 8.308, 24.863], [5.314, 0.332, 25.056], [2.462, 4.372, 17.853], [6.917, 7.047, 22.133], [5.311, 5.582, 25.056], [10.35, 9.118, 19.106], [7.062, 9.718, 25.35], [3.688, 2.084, 22.241], [1.814, 7.053, 26.443], [5.183, 0.897, 22.892], [9.449, 5.421, 20.82], [8.626, 1.071, 22.878], [8.811, 0.331, 25.06], [5.355, 10.004, 21.39], [5.313, 1.803, 26.443], [7.118, 9.925, 23.243], [8.812, 1.804, 26.445], [5.311, 7.053, 26.446], [7.06, 5.906, 26.87], [1.445, 0.345, 21.06], [7.384, 8.92, 21.496], [3.467, 3.554, 19.488], [0.063, 0.656, 26.87], [1.813, 1.805, 26.443], [3.656, 4.764, 23.238], [9.226, 7.907, 21.844], [10.488, 9.378, 17.19], [7.06, 4.469, 25.345], [0.18, 10.04, 23.183], [0.063, 4.469, 25.344], [1.809, 8.064, 21.42], [10.285, 4.602, 23.146], [2.533, 2.711, 16.619], [8.715, 6.123, 22.636], [1.815, 5.583, 25.053], [5.426, 4.137, 19.157], [3.558, 8.346, 26.815], [8.811, 3.057, 24.861], [4.783, 6.57, 17.375], [8.261, 8.386, 12.693], [2.904, 5.969, 20.689], [0.841, 4.355, 19.38], [9.982, 6.252, 18.551], [10.424, 3.227, 22.426], [0.07, 7.39, 16.436], [9.179, 2.837, 21.67], [0.949, 0.806, 17.128], [8.818, 0.108, 16.855], [3.901, 8.278, 20.032], [8.36, 2.59, 18.587], [10.47, 1.005, 12.898], [8.116, 6.345, 14.317], [0.136, 0.759, 14.44], [2.118, 1.304, 16.323], [8.038, 8.121, 16.192], [8.725, 5.672, 16.511], [4.411, 8.541, 16.87], [4.962, 2.926, 11.036], [3.086, 8.833, 14.718], [8.302, 1.258, 16.035], [9.557, 1.711, 15.035], [6.317, 6.228, 16.001], [1.968, 8.962, 17.041], [0.018, 9.857, 14.88], [10.198, 6.052, 16.961], [6.893, 2.751, 19.007], [8.873, 4.111, 18.797], [3.337, 0.355, 16.255], [4.996, 9.497, 19.916], [9.98, 4.972, 19.481], [0.609, 4.886, 16.735], [3.146, 7.403, 21.161], [4.147, 7.366, 22.315], [5.798, 2.008, 11.928], [6.362, 8.788, 19.681], [8.325, 2.558, 16.987], [7.09, 1.182, 15.23], [7.185, 4.889, 23.257], [7.726, 6.744, 15.802], [3.192, 9.155, 16.148], [3.692, 3.376, 11.75]]}, "structure_after_r2SCAN": {"cell_angstrom": [10.5, 10.5, 32.0], "elements": "Si O O O O O O O O O Si Si O Si O O O O O Si O O Si Si Si O O Si O O O O O Si Si Si Si O O O Si O Si O O Si O Si O O O O O O O Si Si O O Si O Si Si O O Si O O O O O Si Hf Hf O Hf Hf O O O Hf O Hf O O O O O O O O O O O Hf Hf O O O O O O O O O O O Hf O O O Hf O Hf Hf O Hf O O Hf O Hf Hf O O Hf O O Hf O O Hf Hf O Hf O O O Hf O Hf O O Hf O O O O P O O O O O P O O P P O O O P O P O O O O P O O O P P O P O O O O O O P P O", "tags": "010010000000111110100001100110100011110101010110101010110010011000011110111212122212222222211122112221121221121212111212122211122111212111121221111111111111111111111111111111111111111111", "positions_angstrom": [[1.001, 0.464, 6.123], [1.021, 9.083, 9.64], [0.733, 9.462, 5.497], [10.414, 1.648, 5.782], [3.275, 8.105, 10.926], [9.079, 9.995, 8.461], [3.467, 5.588, 7.336], [7.79, 6.24, 5.135], [2.524, 7.428, 5.51], [0.857, 7.606, 7.448], [3.625, 1.691, 6.587], [9.263, 5.832, 5.718], [7.912, 3.408, 12.09], [4.805, 8.522, 10.66], [7.73, 0.424, 12.033], [5.762, 4.2, 10.722], [7.145, 6.053, 11.889], [1.061, 4.887, 7.685], [0.945, 7.778, 11.817], [0.24, 6.236, 8.078], [2.949, 3.075, 7.074], [9.174, 3.035, 7.815], [0.988, 7.881, 5.846], [7.323, 4.65, 11.181], [2.265, 3.861, 11.028], [4.939, 6.402, 5.187], [7.831, 2.153, 5.757], [0.828, 1.073, 11.494], [0.173, 6.321, 9.689], [4.55, 7.909, 7.268], [4.712, 2.131, 9.739], [6.599, 3.22, 7.815], [0.977, 0.293, 7.729], [2.572, 4.368, 7.948], [7.462, 1.924, 11.545], [0.104, 10.252, 8.988], [0.464, 6.341, 11.304], [7.636, 9.06, 10.286], [10.41, 6.859, 5.126], [5.759, 8.838, 11.94], [3.802, 6.824, 6.302], [7.718, 2.171, 9.938], [9.294, 2.764, 6.191], [8.034, 4.714, 9.702], [5.089, 1.95, 5.919], [8.325, 6.744, 12.819], [2.769, 4.122, 9.516], [7.906, 3.385, 8.792], [10.406, 0.831, 10.185], [3.947, 0.714, 7.821], [5.053, -0.706, 18.701], [9.305, 6.053, 7.342], [1.439, 1.174, 14.73], [6.349, 5.993, 7.297], [1.384, 2.562, 11.225], [7.311, 9.338, 11.851], [7.565, 9.588, 8.791], [6.233, 4.165, 5.361], [1.574, 5.173, 11.607], [6.339, 5.727, 5.691], [6.504, 0.295, 8.565], [4.988, 0.634, 9.016], [1.845, 8.871, 11.056], [2.498, 0.951, 5.676], [7.126, 8.416, 7.772], [6.422, 2.822, 6.228], [9.533, 4.225, 5.466], [9.626, 6.041, 12.132], [5.485, 7.45, 9.596], [1.937, 10.396, 11.625], [4.571, 10.004, 10.024], [5.906, 7.376, 8.003], [2.155, 0.359, 22.849], [0.467, 8.859, 21.121], [8.697, 0.888, 19.158], [9.096, 6.528, 26.412], [5.658, 5.306, 22.778], [2.092, 7.782, 24.827], [5.746, 5.86, 18.547], [2.095, -0.193, 25.022], [3.844, 9.194, 25.311], [5.594, 7.782, 24.829], [3.46, 3.456, 21.468], [0.348, 5.378, 26.835], [3.844, 2.571, 26.782], [9.095, 5.055, 25.026], [0.345, 7.818, 26.784], [5.593, 2.532, 24.826], [7.34, 2.57, 26.782], [7.344, 7.82, 26.787], [3.846, 0.131, 26.836], [2.755, 5.988, 17.578], [7.143, 1.47, 22.71], [9.099, 9.896, 21.326], [3.845, 3.943, 25.311], [0.345, 9.193, 25.314], [3.794, 9.769, 23.27], [5.427, 4.211, 21.063], [0.345, 2.57, 26.78], [7.344, 0.131, 26.84], [2.095, 2.533, 24.826], [1.533, 2.844, 21.606], [0.365, 1.552, 23.304], [3.845, 5.38, 26.838], [4.373, 4.157, 17.19], [9.094, 7.782, 24.829], [5.596, -0.193, 25.022], [2.369, 4.118, 17.844], [7.194, 6.662, 22.403], [5.594, 5.057, 25.023], [10.674, 8.683, 19.091], [7.344, 9.193, 25.316], [3.97, 1.624, 22.194], [2.096, 6.527, 26.409], [5.49, 0.401, 22.845], [9.255, 4.826, 20.79], [8.881, 0.642, 22.878], [9.094, -0.194, 25.027], [5.662, 9.656, 21.218], [5.595, 1.278, 26.41], [7.344, 9.499, 23.214], [9.094, 1.278, 26.411], [5.594, 6.528, 26.412], [7.343, 5.381, 26.836], [1.705, -0.096, 21.047], [7.704, 8.422, 21.535], [3.483, 3.3, 19.402], [0.345, 0.13, 26.836], [2.096, 1.28, 26.409], [3.928, 4.293, 23.2], [9.515, 7.353, 21.768], [10.568, 9.004, 17.231], [7.343, 3.944, 25.311], [0.519, 9.521, 23.167], [0.346, 3.944, 25.31], [2.102, 7.648, 21.464], [10.512, 4.108, 23.078], [2.447, 2.382, 16.639], [8.945, 5.635, 22.727], [2.097, 5.058, 25.019], [5.359, 3.991, 18.992], [3.841, 7.821, 26.781], [9.094, 2.532, 24.827], [4.648, 6.219, 17.004], [8.259, 8.351, 12.683], [3.12, 5.561, 20.642], [0.764, 4.054, 19.332], [9.602, 5.751, 18.547], [10.7, 2.752, 22.328], [-0.413, 7.09, 16.53], [9.482, 2.311, 21.561], [0.942, 0.42, 17.085], [8.848, -0.453, 16.695], [4.143, 7.868, 20.026], [8.088, 2.039, 18.52], [10.414, 1.12, 12.817], [8.163, 6.228, 14.293], [0.049, 0.551, 14.309], [2.054, 0.997, 16.249], [7.308, 7.547, 16.388], [8.452, 5.187, 16.422], [4.252, 8.099, 16.136], [4.97, 2.923, 11.036], [2.984, 8.929, 14.086], [8.225, 0.693, 15.934], [9.477, 1.392, 15.06], [6.084, 5.466, 15.548], [1.826, 8.527, 16.355], [-0.069, 9.596, 14.434], [9.87, 5.679, 16.973], [6.671, 2.494, 18.876], [8.923, 3.425, 18.676], [3.26, 0.037, 16.057], [5.38, 8.924, 19.827], [9.82, 4.453, 19.452], [0.426, 4.653, 16.685], [3.418, 6.964, 21.149], [4.443, 6.912, 22.28], [5.805, 2.001, 11.915], [6.7, 8.092, 19.798], [8.031, 1.94, 16.92], [7.105, 0.497, 15.015], [7.428, 4.359, 23.211], [7.398, 6.219, 15.73], [3.083, 8.9, 15.562], [3.698, 3.374, 11.744]]}, "run_times": ["melt and quench of 2 cells with the learned potential PET-MAD, 64 runs (186 atoms): 3,452 to 8,199 s each on 4 vCPUs (AMD EPYC, Intel Xeon).", "r²SCAN relaxation, 126 runs (186 atoms): 158 to 898 s each on 16 vCPUs (AMD EPYC, Intel Xeon).", "HSE06 single point, 4 runs (186 atoms): 742 to 1,096 s each on 16 vCPUs (AMD EPYC)."]}